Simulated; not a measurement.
{"property": "XPS core-level shifts at a defect", "host": "wurtzite AlN", "formula": "AlN", "space_group": "P6_3mc", "defect": "Ga on a site of Al next to an interstitial N", "symbol": "Ga_Al–N_i(+3)", "charge": 3, "series": ["Core-level shifts of Ga in wurtzite AlN", "Core-level shifts of the host's atoms around a guest on a site of Al next to an interstitial N in wurtzite AlN"], "method": "Every value is calculated by DFT, and not measured, in the plane-wave PAW program VASP 6.6.1. The cell has 160 sites, on a lattice from r²SCAN in our DFT code, with one mean-value k-point, a cutoff of 410 eV, a finer grid for the density than usual and the PAW files Al_GW, Ga_d_GW and N. The start is the lowest state of this charge in an earlier search of many sites, shapes and spins, in r²SCAN and HSE06. Its relaxation is in the meta-GGA r²SCAN, as a closed shell. That state's bonds, charges and core levels are used to choose at most three atoms, within 5.5 Å of the defect. On that structure, r²SCAN, the screened hybrid HSE06 and the GGA PBEsol give each one's binding energy as the difference of two total energies (ΔSCF), without and with a whole core hole. Its electron leaves the cell, the valence electrons relax, and the atoms and the other core electrons are held. The hole has no spin, and there is no spin–orbit coupling. Such an energy holds a constant of the PAW file, so only its shift is given, from a reference in the same supercell. Our own code aligns each cell with the perfect one by its far atoms' core levels, and takes out the potential of a charged defect's images, as Kumagai and Oba's point charges (Phys. Rev. B 89, 195205) in the crystal's calculated static permittivity. Bader charges are from critic2, with the smooth valence density summed in the whole density's basins, so they can differ from all-electron ones. The warm-ups start from neutral atoms' density, which in a charged cell draws a harmless warning from VASP's mixer (BRMIX).", "definitions": "A positive shift is to a higher binding energy. It's that between two peaks of one sample, with one Fermi level, in the limit of few defects. A defect that moves the Fermi level also moves all the peaks together, which isn't counted. A charged defect's own potential is counted, with no screening by free carriers or by a nearby defect of the other sign. The initial-state part is from the Kohn–Sham core level in the ground state, and the screening part is the rest, which is negative where the electrons screen the hole better than at the reference. The final state is the one that an SCF with a closed shell reached, and there are no satellites, widths or intensities. Few atoms lie beside a dilute defect, so a shift doesn't show that its peak could be seen. A small v is a vacancy.", "lab_check": "This method missed its lab check, whose mark was a mean miss of 25%. On 36 shifts of a host's atom with one or two known bonds changed, r²SCAN's mean miss was 0.63 eV, or 56% of the measured shifts' mean size (59% in HSE06 and 52% in PBEsol). Of the 34 that were measured at 0.3 eV or more, it gave 33 the right sign and 1 almost no shift, but it gave the smaller shift of Si–H in silicon the wrong sign. All are lines of O, C, Si, Ge or As, so no metal's line was checked, and none was measured at a lone defect in a bulk crystal. They are of the same bond at a surface, at an interface or in a film, where its strain, screening and charge differ. Our shift was too large in 13 of the 14 where our defect was charged (mostly O–H), and too small in 15 of the 22 where it was neutral. On 6 shifts between two forms of a guest, mostly in heavily doped or implanted samples, r²SCAN's mean miss was 2.55 eV (89%), with every sign right. Most of that miss is from two shifts in SiO₂ between forms of opposite charge, which it made about 2.5 times too large.", "known_error": "In our tests in r²SCAN, a cell about twice as large moved 35 shifts at 16 charged defects by a mean 0.02 eV (1.5% of their mean size) and at most 0.08, and 12 shifts at 6 neutral ones by a mean 0.04 eV (6%) and at most 0.15, at a deep defect in silicon. A cutoff of 600 eV with harder PAW files for the light elements moved 20 shifts by a mean 0.01 eV (0.7%). Like atoms' core levels in the perfect cells differ by up to 0.04 eV, and mostly by under 0.01, so a shift of under 0.1 eV means little. Searching 61 defects again, with three times the random moves, found a lower state at 7 of their 183 stable charges (4%).", "notes": ["In our tests on a few gas molecules, the frozen core of this PAW file for Al put two Al 2p shifts a mean 0.15 eV (12%) off all-electron ΔSCF's in PySCF."], "lines": [{"line": "Ga 2p", "atom": "Ga2", "which": "the defect's own Ga", "neighbours_in_r²SCAN": "3 N at 1.86 to 1.87 Å", "Bader_charge_in_r²SCAN_e": 1.54, "against": "the line of Ga_Al(0) in the same crystal", "shift_eV": {"r²SCAN": 2.33, "HSE06": 2.39, "PBEsol": 2.22}, "agreement_between_methods": "The three methods agree on the sign. They span 0.17 eV, or 7% of their mean size.", "parts_in_r²SCAN_eV": {"initial_state": 2.42, "screening": -0.09}, "alignment_and_images_included_in_r²SCAN_eV": 1.23, "reference_sites_in_r²SCAN": [{"neighbours": "4 N at 1.94 to 1.95 Å", "Bader_charge_e": 1.6}]}, {"line": "N 1s", "atom": "N1", "which": "part of the defect itself, on no site of N's own or sharing one", "neighbours_in_r²SCAN": "1 N at 1.14 Å and 1 Al at 2.30 Å", "Bader_charge_in_r²SCAN_e": -0.15, "against": "the line of N in the perfect crystal", "no_value": {"r²SCAN": "With the core hole, the far atoms feel about half of the usual charge or less, by a rough test of ours. So unless a filled defect level is only polarised, the valence band may have given the defect much of an electron, leaving a hole spread over the cell, whose energy this cell can't give."}}, {"line": "Al 2p", "atom": "Al7", "which": "the Al whose bonds the defect changes most, or one of several such, which is on or near a site of its own, 2.3 Å from the nearest part of the defect", "neighbours_in_r²SCAN": "5 N at 1.84 to 2.30 Å and 3 Al at 2.59 to 2.60 Å", "Bader_charge_in_r²SCAN_e": 2.41, "against": "the line of Al in the perfect crystal", "shift_eV": {"r²SCAN": 1.73, "HSE06": 1.77, "PBEsol": 1.66}, "agreement_between_methods": "The three methods agree on the sign. They span 0.11 eV, or 6% of their mean size.", "parts_in_r²SCAN_eV": {"initial_state": 1.8, "screening": -0.07}, "alignment_and_images_included_in_r²SCAN_eV": 1.18, "reference_sites_in_r²SCAN": [{"neighbours": "4 N at 1.89 to 1.90 Å", "Bader_charge_e": 2.41}]}], "structure_in_r²SCAN": {"shape": "One Ga lies 0.50 Å from a 4-fold site of Al, with 3 N at 1.86 to 1.87 Å. One N lies 0.79 Å from a 4-fold site of N, with 1 N at 1.14 Å and 1 Al at 2.30 Å. Those two atoms are 2.43 Å apart. Of the host's other atoms, these have drawn together: Al–N from 3.08 to 2.09 Å. Of the host's other atoms, these have drawn apart: Al–N from 1.89 to 2.55 Å and Al–N from 1.90 to 2.79 Å.", "largest_force_eV_per_Å": 0.02, "triplet_above_the_closed_shell_at_this_structure_and_k_point_eV": 1.89, "nearest_and_most_shifted_atoms": {"columns": "atom, x, y and z (Å from the defect's middle), Bader charge (e), and initial-state shift (eV; Al 2p, Ga 2p and N 1s) from its own site in the perfect crystal, or for one of the defect's own atoms from its reference", "rows": ["N1 -0.730 -0.734 -0.637 -0.15 +7.66", "Ga2 0.731 0.735 0.637 +1.54 +2.42", "N3 -1.600 -0.237 -0.094 -0.40 +7.49", "N4 0.326 2.362 -0.161 -2.13 +1.90", "N5 0.323 0.497 2.443 -2.14 +1.98", "N6 1.952 -0.433 -0.159 -2.10 +1.98", "Al7 -1.225 -0.406 -2.856 +2.41 +1.80", "Al8 -1.225 -2.658 0.619 +2.38 +2.15", "N9 -1.235 -2.245 -2.691 -2.32 +1.52", "N10 0.361 0.522 -2.688 -2.33 +1.56", "N11 0.349 -3.138 -0.142 -2.35 +1.70", "Al12 1.916 3.251 0.455 +2.41 +1.13", "Al13 3.504 0.494 0.464 +2.41 +1.13", "Al14 1.904 -0.423 3.013 +2.42 +1.14", "Al15 0.309 2.329 3.014 +2.41 +1.12", "Al16 0.334 -3.115 -2.065 +2.42 +1.22", "Al17 -3.129 0.700 0.612 +2.41 +1.84", "N18 -1.230 -0.401 -4.949 -2.45 +1.99"]}, "references": {"Ga_Al(0)": "One Ga lies on a 4-fold site of Al, with 4 N at 1.94 to 1.95 Å."}, "primitive_cell_Å": ["3.1071 0.0000 0.0000", "-1.5536 2.6908 0.0000", "0.0000 0.0000 4.9789"], "supercell_matrix": [[-4, 0, 0], [1, -2, 2], [2, 5, 0]], "nearest_image_Å": 12.4}, "run_times": ["r²SCAN relaxation in VASP, with core levels and a triplet's single point, 2 runs (160 to 161 atoms): 936 to 1,305 s each on 16 vCPUs (AMD EPYC).", "r²SCAN relaxation of the perfect cell in VASP, with core levels (160 atoms): 212 s on 16 vCPUs (AMD EPYC).", "r²SCAN single point in VASP, and its Bader charges in critic2, 3 runs (160 to 161 atoms): 374 to 497 s each on 16 vCPUs (AMD EPYC).", "r²SCAN single points without a core hole and with each, in VASP, from a semilocal warm-up, 4 runs (160 to 161 atoms): 349 to 1,195 s each on 16 vCPUs (AMD EPYC, Intel Xeon).", "HSE06 single point without a core hole, in VASP, from a semilocal warm-up, 3 runs (160 to 161 atoms): 625 to 932 s each on 16 vCPUs (AMD EPYC, Intel Xeon).", "HSE06 single point with a core hole, in VASP, from a semilocal warm-up, 5 runs (160 to 161 atoms): 332 to 2,114 s each on 16 vCPUs (AMD EPYC, Intel Xeon).", "PBEsol single points without a core hole and with each, in VASP, from a semilocal warm-up, 4 runs (160 to 161 atoms): 110 to 274 s each on 16 vCPUs (AMD EPYC, Intel Xeon).", "PBEsol single point without a core hole, in VASP, from a semilocal warm-up (160 atoms): 184 s on 16 vCPUs (AMD EPYC)."]}